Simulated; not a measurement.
{"formula": "KZnGaF6", "space_group": "Imma", "property": "band gap", "method": {"name": "HSE06, without phonons or spin–orbit coupling, but for the values that name the coupling", "program": "dft"}, "values": {"band_gap_eV": 6.33, "gap_type": "direct", "valence_top_at": "Γ", "conduction_bottom_at": "Γ", "least_direct_gap_eV": 6.33, "band_gap_with_spin_orbit_eV": 6.32}, "structure": {"cell": {"a": 7.083, "b": 7.294, "c": 10.282}, "sites": [["K", "4e", 0, 0.25, 0.5972], ["Zn", "4c", 0.25, 0.25, 0.25], ["Ga", "4a", 0, 0, 0], ["F", "4e", 0, 0.25, 0.332], ["F", "4e", 0, 0.25, 0.9442], ["F", "16j", 0.1908, 0.0424, 0.1222]], "relaxed_in": "r²SCAN", "starting_structure": "a calculated one from the Alexandria database"}, "ground_state": {"method": "r²SCAN", "program": "dft", "energy_above_hull_meV_per_atom": 22, "band_gap_eV": 4.66, "magnetic_order": "none"}, "notes_on_the_results": {"notes": ["The gap with spin–orbit coupling is HSE06's, less the 0.01 eV that the coupling takes from the gap in r²SCAN on this structure."], "on_the_method": {"known_error": "In our tests on 19 halides to which it gave over 6 eV, HSE06 was 2 eV narrower than the measured gap on average."}}, "run_times": {"this_property": ["HSE06 single point with band energies (18 atoms, 3×3×3 k-mesh, bands at 2 k-points): 14 s on 16 vCPUs (Intel Xeon).", "r²SCAN+SOC single point with band energies (18 atoms, 48 k-points, with a search for the band edges over many further k-points): 20 s on 16 vCPUs (Intel Xeon).", "Together these used 9.1 vCPU-minutes.", "Of these, the runs added for a study of the band edges with spin–orbit coupling (methods run: r²SCAN+SOC) used 5.3 vCPU-minutes.", "A calculation may also rest on runs that weren't added for it."]}}